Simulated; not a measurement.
{"formula": "EuOCl", "space_group": "P4/nmm", "property": "magnetic moments under pressure", "method": {"name": "r²SCAN, from cells of slightly less and more volume with the shape and atoms relaxed, at 0 K", "program": "dft", "known_error": "In our tests of r²SCAN on three strongly magnetic metals, the net moment's fall with pressure was within 12% of the measured one in two of them, but three times too small in YFe₂, and in 29 crystals whose d ln m/d ln V was 1 or more, another meta-GGA found no magnetic order in half, and typically differed by a factor of two in the rest."}, "notes": ["The remaining notes are on the crystal's structure and ground state.", "r²SCAN can make the volume of a compound of divalent Eu 5% too small. It also binds trivalent Eu too weakly, by about 0.6 eV for each Eu atom beyond its usual error, in our test against measurement.", "r²SCAN can choose the wrong magnetic order in a metal."], "caution": "The crystal's structure or ground state is in some doubt; see the notes after the results.", "structure": {"origin_choice": 2, "cell": {"a": 3.929, "c": 6.919}, "sites": [["Eu", "2c", 0.25, 0.25, 0.1734], ["O", "2a", 0.75, 0.25, 0], ["Cl", "2c", 0.25, 0.25, 0.6329]], "relaxed_in": "r²SCAN", "starting_structure": "a measured one from the Crystallography Open Database"}, "values": {"log_moment_slope_with_log_volume": 0.09, "hydrostatic_bulk_modulus_GPa": 67.0}, "ground_state": {"method": "r²SCAN", "program": "dft", "energy_above_hull_meV_per_atom": 0, "magnetic_order": "ferromagnetic", "kind_of_order_is_decided_in_this_method": false}, "notes_on_the_results": {"notes": ["With 2% less and more volume (steps of 0.02 in ln V), and the shape and atoms relaxed, in the same magnetic order, the pressure changes by +1.49 and −1.19 GPa, which is a bulk modulus of 67.0 GPa. Each 1% of volume changes a by 0.14% and c by 0.72%.", "The integral of the spin density's size, which is 2.13 μB per atom, changes by −0.20% when squeezed and by +0.17% when stretched, so d ln m/d ln V is 0.09. The net moment doesn't change.", "The remaining notes are on the crystal's structure and ground state.", "Its Eu has a moment of about 6 μB, which marks it as trivalent, or nearly so. The real trivalent ion has no moment in its ground state, since its orbital moment, which is left out here, cancels its spin. r²SCAN also puts its one empty majority-spin 4f level at or just above the Fermi level, which closes any real gap or makes it far too narrow.", "The magnetic order is undecided, since the lowest states are too close to rank with confidence.", "r²SCAN puts europium's filled 4f states too high, which often closes a gap, and then makes its magnetic order unreliable. In that functional the crystal's electrons nearly fill whole bands, so the real one may well be a semiconductor."]}, "run_times": {"this_property": ["r²SCAN relaxation in a fixed cell, 7 runs (6 atoms, 810 k-points, spin-polarised): from 10 s (2 steps) to 19 s (4 steps) on 16 vCPUs (AMD EPYC), summing to 95 s."]}}